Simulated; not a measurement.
{"formula": "Bi2O2(SeO3)", "space_group": "Aem2", "property": "orbital make-up of the electronic states", "method": {"name": "r²SCAN+rVV10, with Löwdin's projections of the states", "program": "our DFT code", "known_error": "In our tests on 61 crystals, our DFT code and VASP agreed within 0.05 eV on a centre and 1 point on a share nine times in ten, but another choice of orbitals often changes a share by 10 to 60% of itself, and typically moves a centre by 0.1 eV, or by 0.3 for an early metal's d and 0.7 for a metal's p."}, "notes": ["Our DFT code projects the states on free atoms' orbitals, made orthogonal by Löwdin's method, and our own script averages over energy, so counts and shares are approximate.", "A shell's centre is the mean energy of the middle 80% of its filled states, over all its element's atoms, and its marks are the means around their 10% and 90% points. Its count includes its share of the bonds, so a formally empty shell has one too.", "What a shell has below the lowest energy that is counted, as in the 2s bands of N, O and F, is left out, so its count can be short.", "Energies are from the valence-band top, and states are counted down to −12 eV, or −17 for Bi 6s. A shell may have gaps between its marks, so its centre is a mean and needn't be a level. Weight in a distant band can pull a mark far out, and the centre too.", "The shares of the highest filled and the lowest empty state are means over any states that are degenerate with them. Those within 0.3 eV can differ, since a flatter band nearby can outweigh that state.", "The rest of the states lies in shells that aren't named, such as most elements' outer s, or in no orbital, as between the atoms.", "These states are calculated without spin–orbit coupling, which would split Bi 6p and Se 4p.", "The remaining notes are on the crystal's structure and ground state.", "Without spin–orbit coupling, a wide gap in r²SCAN+rVV10 of an oxide of Bi is typically within about 10% of the measured edge of absorption.", "With spin–orbit coupling a gap in r²SCAN+rVV10 is usually too narrow, so it needn't be nearer the real one than the gap without."], "caution": "The crystal's structure or ground state is in some doubt; see the notes after the results.", "structure": {"cell": {"a": 11.325, "b": 16.244, "c": 5.475}, "sites": [["Bi", "4c", 0.1193, 0.25, 0], ["Bi", "4c", 0.379, 0.25, 0.4682], ["Bi", "8d", 0.1113, 0.0851, 0.4653], ["Se", "8d", 0.3599, 0.0852, 0.9533], ["O", "4a", 0, 0, 0.2499], ["O", "4c", 0.2045, 0.25, 0.3635], ["O", "8d", 0.0109, 0.1625, 0.1958], ["O", "8d", 0.2301, 0.0549, 0.0796], ["O", "8d", 0.3029, 0.1565, 0.7524], ["O", "8d", 0.4221, 0.1452, 0.1732]], "relaxed_in": "r²SCAN+rVV10", "starting_structure": "a measured one from the Crystallography Open Database"}, "values": {"filled_shells": {"Bi 6s": {"electrons_per_atom": 1.8, "centre_eV": -7.87, "lower_mark_eV": -10.2, "upper_mark_eV": -0.8}, "Bi 6p": {"electrons_per_atom": 1.3, "centre_eV": -3.51, "lower_mark_eV": -6.1, "upper_mark_eV": -1.2}, "Se 4p": {"electrons_per_atom": 2.1, "centre_eV": -4.92, "lower_mark_eV": -6.8, "upper_mark_eV": -1.4}, "O 2p": {"electrons_per_atom": 4.9, "centre_eV": -2.65, "lower_mark_eV": -6.5, "upper_mark_eV": -0.7}}, "shares_within_0.3_eV_of_the_valence_band_top_percent": {"O 2p": 72, "Bi 6s": 16, "Bi 6p": 5, "Se 4p": 2, "the rest": 4}, "shares_within_0.3_eV_of_the_conduction_band_bottom_percent": {"Bi 6p": 47, "Se 4p": 23, "O 2p": 11, "Bi 6s": 1, "the rest": 18}, "shares_of_the_highest_filled_state_percent": {"O 2p": 69, "Bi 6s": 15, "Se 4p": 5, "Bi 6p": 5, "the rest": 6}, "shares_of_the_lowest_empty_state_percent": {"Bi 6p": 39, "Se 4p": 30, "O 2p": 13, "the rest": 18}}, "ground_state": {"method": "r²SCAN+rVV10", "program": "our DFT code", "energy_above_hull_meV_per_atom": 0, "magnetic_order": "none"}, "notes_on_the_results": {"notes": ["The remaining notes are on the crystal's structure and ground state.", "The ground state's band edges weren't searched for again with spin–orbit coupling, so its gap with that may be too wide."]}, "run_times": {"this_property": ["Our DFT code, r²SCAN+rVV10 single point with density of states (32 atoms, 75 k-points, 605-point k-mesh for the density of states): 2.0 min on 16 vCPUs (AMD EPYC)."]}}